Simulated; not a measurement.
{"formula": "TbDySi2O7", "space_group": "C2", "property": "orbital make-up of the electronic states", "method": {"name": "r²SCAN, with Löwdin's projections of the states", "program": "our DFT code", "known_error": "In our tests on 61 crystals, our DFT code and VASP agreed within 0.05 eV on a centre and 1 point on a share nine times in ten, but another choice of orbitals often changes a share by 10 to 60% of itself, and typically moves a centre by 0.1 eV, or by 0.3 for an early metal's d and 0.7 for a metal's p."}, "notes": ["Our DFT code projects the states on free atoms' orbitals, made orthogonal by Löwdin's method, and our own script averages over energy, so counts and shares are approximate.", "A shell's centre is the mean energy of the middle 80% of its filled states, over all its element's atoms, and its marks are the means around their 10% and 90% points. Its count includes its share of the bonds, so a formally empty shell has one too.", "What a shell has below the lowest energy that is counted, as in the 2s bands of N, O and F, is left out, so its count can be short.", "Energies are from the valence-band top, and states are counted down to −12 eV. A shell may have gaps between its marks, so its centre is a mean and needn't be a level. Weight in a distant band can pull a mark far out, and the centre too.", "The shares of the highest filled and the lowest empty state are means over any states that are degenerate with them. Those within 0.3 eV can differ, since a flatter band nearby can outweigh that state.", "The d shells of Tb and Dy are wide enough to take in part of the neighbours' states, so their weight in the filled states can be too high.", "The remaining notes are on the crystal's structure and ground state.", "Tb and Dy are calculated as trivalent, with their 4f electrons held in the core, so those moments and levels are left out. Their PAW files are pslibrary's, regenerated with an added f projector that was set by agreement with VASP.", "Tb's filled 4f level can really lie above the anions' bands, and narrow the gap greatly.", "The gap in r²SCAN is usually too narrow, unless a real 4f level lies inside it."], "caution": "Some of these results are doubtful; see the notes after them.", "structure": {"cell": {"a": 6.895, "b": 9.001, "c": 4.736, "beta": 101.68}, "sites": [["Tb", "2a", 0, 0, 0], ["Dy", "2a", 0, 0.3879, 0], ["Si", "4c", 0.2181, 0.6951, 0.4135], ["O", "2b", 0, 0.6992, 0.5], ["O", "4c", 0.1205, 0.1947, 0.2856], ["O", "4c", 0.2342, 0.5458, 0.224], ["O", "4c", 0.2386, 0.8431, 0.2226]], "relaxed_in": "r²SCAN", "starting_structure": "a calculated one from the Alexandria database"}, "values": {"filled_shells": {"Tb 5d": {"electrons_per_atom": 1.1, "centre_eV": -2.71, "lower_mark_eV": -4.7, "upper_mark_eV": -0.8}, "Dy 5d": {"electrons_per_atom": 1.1, "centre_eV": -2.72, "lower_mark_eV": -4.7, "upper_mark_eV": -0.8}, "Si 3p": {"electrons_per_atom": 0.9, "centre_eV": -3.86, "lower_mark_eV": -5.9, "upper_mark_eV": -2.1}, "O 2p": {"electrons_per_atom": 5.1, "centre_eV": -2.17, "lower_mark_eV": -4.9, "upper_mark_eV": -0.4}}, "shares_within_0.3_eV_of_the_valence_band_top_percent": {"O 2p": 96, "Tb 5d": 1, "Dy 5d": 1, "the rest": 1}, "shares_within_0.3_eV_of_the_conduction_band_bottom_percent": {"Tb 5d": 11, "Dy 5d": 8, "Si 3p": 4, "O 2p": 4, "the rest": 73}, "shares_of_the_highest_filled_state_percent": {"O 2p": 98, "the rest": 1}, "shares_of_the_lowest_empty_state_percent": {"Tb 5d": 9, "Dy 5d": 7, "Si 3p": 4, "O 2p": 2, "the rest": 79}}, "ground_state": {"method": "r²SCAN", "program": "our DFT code", "energy_above_hull_meV_per_atom": 2, "magnetic_order_without_4f_moments": "none"}, "notes_on_the_results": {"notes": ["The rest of the states lies in shells that aren't named, such as most elements' outer s, or in no orbital, as between the atoms. At the conduction-band bottom it is so large that the named shells are a poor description. Most metals' empty p shells aren't projected on, so their neighbours' counts and shares take in part of that weight."]}, "run_times": {"this_property": ["Our DFT code, r²SCAN single point with density of states (11 atoms, 150 k-points, 1,200-point k-mesh for the density of states): 13 s on 16 vCPUs (AMD EPYC)."]}}